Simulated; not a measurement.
{"formula": "CrNi3P4", "space_group": "Pm", "property": "relaxed structure and formation energy", "method": {"name": "r²SCAN", "program": "dft", "known_error": "On magnetic metals in our tests, it missed measured formation enthalpies by 0.08 eV per atom and volumes by 2% on average. Its competing phases and elements may have used any of our builds. Put on one zero, their energies agreed within 0.13 meV per atom in nine of ten, but about one magnetic run in fifty ended in another state."}, "notes": ["A learned potential took the relaxation's first steps, and DFT finished it. No distortion of lower symmetry was looked for, except any that an order of spins or orbitals brings, so the crystal may be unstable against one.", "The hull is built from a list of measured and predicted phases of these elements, in the same method. Most of those were relaxed by a learned potential and then loosely by DFT, which in a few left the potential's cell as it was.", "In our tests the cohesive energies of 22 transition metals missed by 0.4 eV per atom on average, and a compound carries its elements' errors in proportion.", "The states at the Fermi level are averaged over about 0.1 eV.", "A label such as Ni1 counts that element's sites, in the structure's order.", "Our list of phases has no other structure of this formula, so none was compared.", "r²SCAN puts the magnetic metals Cr, Fe and Co too low in energy beside many of their compounds, so one that has been made can seem unstable, most of all where that element is among its competing phases. In our tests, the formation energies of CoSb, Co₂P, Zr₂Co, HfCo₂, FeGe, FeSi and Cr₃Si lay about 0.1 to 0.2 eV per atom above measured ones, but those of Pt's alloys with Cr or Fe (CrPt₃, FePt, FePt₃ and Fe₃Pt) lay about as far below.", "r²SCAN can give a metal moments that are too large, or that the real one lacks, and can choose the wrong order."], "values": {"formation_energy_eV_per_atom": -0.447, "energy_above_hull_meV_per_atom": 68, "cohesive_energy_eV_per_atom": 4.32, "band_gap_eV": 0.0, "states_at_fermi_level_per_eV_per_atom": 0.35, "unenhanced_sommerfeld_coefficient_mJ_per_K2_per_mol_of_atoms": 0.82, "density_g_per_cm3": 6.0, "volume_Å3_per_atom": 12.17, "magnetic_order": "antiferromagnetic", "kind_of_order_is_decided_in_this_method": true, "net_moment_μB_per_formula_unit": 0.0, "dimensions_of_bonding": 3, "is_polar": true, "nearest_neighbours_Å": {"Cr–P": 2.23, "Ni–P": 2.27}, "neighbours": {"Cr": "6 P (1 at 2.23, 4 at 2.36 and 1 at 2.40 Å) and 4 Ni (1 at 2.61, 1 at 2.64 and 2 at 2.83 Å) [CrP₆ octahedron, angles 71 to 105°]", "Ni1": "6 P at 2.28 to 2.37 Å and 2 Cr at 2.61 and 2.64 Å [NiP₆ octahedron, angles 72 to 103°]", "Ni2": "6 P at 2.27 to 2.37 Å, 2 Ni at 2.60 and 2.61 Å and 2 Cr at 2.83 Å [NiP₆ octahedron, angles 72 to 103°]", "Ni3": "6 P at 2.27 to 2.39 Å and 2 Ni at 2.60 and 2.61 Å [NiP₆ octahedron, angles 73 to 101°]", "P1 and P2": "1 Cr at 2.23 to 2.40 Å and 5 Ni at 2.28 to 2.39 Å", "P3": "4 Ni (1 at 2.27, 2 at 2.34 and 1 at 2.37 Å) and 2 Cr at 2.36 Å", "P4": "4 Ni (1 at 2.27, 2 at 2.31 and 1 at 2.32 Å) and 2 Cr at 2.36 Å"}, "shortest_distances_of_other_pairs_Å": {"Cr–Cr": 3.29}, "lowest_mixture_of_other_formulas": [{"formula": "NiP2", "space_group": "Pnnm", "share_of_atoms": 0.438, "formation_energy_eV_per_atom": -0.436, "structure_is_by_analogy": true}, {"formula": "CrNiP", "space_group": "Pnma", "share_of_atoms": 0.375, "formation_energy_eV_per_atom": -0.612, "structure_is_from": "the Materials Project"}, {"formula": "Ni5P4", "space_group": "P6_3mc", "share_of_atoms": 0.188, "formation_energy_eV_per_atom": -0.504, "structure_is_from": "the Materials Project"}], "energy_above_that_mixture_meV_per_atom": 68}, "structure": {"cell": {"a": 5.123, "b": 3.287, "c": 5.783, "beta": 90.04}, "sites": [["Cr", "1a", 0, 0, 0], ["Ni", "1a", 0.496, 0, 0.9003], ["Ni", "1b", 0.0066, 0.5, 0.3991], ["Ni", "1b", 0.5082, 0.5, 0.483], ["P", "1a", 0.3058, 0, 0.2739], ["P", "1a", 0.8087, 0, 0.6203], ["P", "1b", 0.2054, 0.5, 0.7699], ["P", "1b", 0.6977, 0.5, 0.1178]], "relaxed_in": "r²SCAN", "before_relaxation": {"source": "a calculated one, made by putting other elements into a structure from the Materials Project or the Crystallography Open Database and relaxing it with the learned potential PET-OMat", "space_group": "Pm", "cell": {"a": 5.155, "b": 3.25, "c": 5.783, "beta": 90.29}, "sites": [["Cr", "1a", 0, 0, 0], ["Ni", "1a", 0.4968, 0, 0.892], ["Ni", "1b", 0.0068, 0.5, 0.3979], ["Ni", "1b", 0.5082, 0.5, 0.4872], ["P", "1a", 0.3086, 0, 0.2715], ["P", "1a", 0.816, 0, 0.6247], ["P", "1b", 0.1969, 0.5, 0.769], ["P", "1b", 0.6987, 0.5, 0.1174]]}}, "notes_on_the_results": {"notes": ["Through its 6 P, Cr shares faces with 2 Ni, edges with 2 Cr and 4 Ni, and corners with 12 Ni. Through its 6 P, Ni1 shares faces with 2 Cr, edges with 6 Ni, and corners with 4 Cr and 8 Ni (Ni–P–Ni 123 to 135°). Through its 6 P, Ni2 shares faces with 2 Ni, edges with 4 Cr and 2 Ni, and corners with 12 Ni (Ni–P–Ni 123 to 135°). Through its 6 P, Ni3 shares faces with 2 Ni, edges with 6 Ni, and corners with 8 Cr and 4 Ni (Ni–P–Ni 126 to 129°).", "The formation energy is relative to antiferromagnetic bcc Cr, ferromagnetic fcc Ni and black P (measured enthalpies usually start from red P or else from white P, which lies higher).", "The NiP₂ in the mixture lies 20 meV per atom below a measured form, which is in space group C2/c (COD 1526196)."]}, "run_times": {"relaxation_and_ground_state": ["The learned potential PET-OMat, first guess at the structure, which DFT may not use (8 atoms): 9 s on 4 vCPUs (AMD EPYC).", "r²SCAN single point, 2 runs (8 atoms): 11 s (90 k-points, spin-polarised) and 11 s (450 k-points, light settings) on 4 vCPUs (AMD EPYC).", "r²SCAN single point, 22 runs (spin-polarised): from 10 s (8 atoms, 450 k-points, light settings) to 62 s (32 atoms, 120 k-points, light settings) on 16 vCPUs (AMD EPYC), summing to 7.7 min.", "r²SCAN relaxation, 3 runs (spin-polarised): from 28 s (8 atoms, 400 k-points, 7 steps) to 48 s (16 atoms, 192 k-points, 6 steps) on 16 vCPUs (AMD EPYC), summing to 1.9 min.", "r²SCAN single point with band energies (16 atoms, 448 k-points, bands at 328 k-points, spin-polarised): 65 s on 16 vCPUs (AMD EPYC).", "Together these used 2.9 vCPU-hours."]}}